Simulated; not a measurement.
{"formula": "K3FeO3", "space_group": "C2/m", "property": "phonon spectrum", "method": {"name": "harmonic phonons by finite displacements in r²SCAN+U", "program": "Our DFT code for the forces and phonopy 4.13 for the interpolation, with our own scripts for the force constants and sums", "known_error": "In our tests of r²SCAN, 11 of 136 crystals with a measured structure had an imaginary mode, and in 7 crystals whose lowest mode was at 20i to 73i cm⁻¹, VASP's lay within 9 cm⁻¹ of it."}, "notes": ["The force constants are from frozen waves at 6 distinct wavevectors, on a superlattice that is at least 12 Å across.", "The LO–TO splitting is from Born charges and ε∞ found by perturbation theory in our DFT code with PBEsol+U, on the crystal as relaxed in PBEsol+U, with a U of 3.5 eV on Fe, so the longitudinal modes and the highest frequency are less sure than the rest.", "The optical frequencies at Γ are without the shift of the longitudinal modes.", "The zone's boundary is listed only where a wave doubles the cell.", "The dispersion's lines are in the reciprocal axes of the conventional cell, and run from Γ up to the wave that doubles the primitive cell. A point with * is interpolated, which is least sure for the lowest branches, and can make a real mode imaginary. At ζ = 0 the longitudinal modes have their shift for that direction.", "A negative frequency is an imaginary one.", "Wavevectors q are in the reciprocal axes of the conventional cell. After ≡ comes the shortest equivalent one.", "The remaining notes are on the crystal's structure and ground state.", "A real form can lie above another if it is made at high pressure or temperature. DFT can also misrank two forms, as r²SCAN puts rutile above anatase, and hcp Co above bcc.", "In our tests on oxides, the gap in r²SCAN with a U missed measured ones by 0.5 eV on average, and was about as often too wide as too narrow.", "r²SCAN+U can choose the wrong magnetic order, or give one to a crystal that really has none."], "structure": {"cell": {"a": 7.137, "b": 11.074, "c": 6.473, "beta": 102.05}, "sites": [["K", "4g", 0, 0.1885, 0], ["K", "4h", 0, 0.2606, 0.5], ["K", "4i", 0.3736, 0, 0.1457], ["Fe", "4i", 0.1702, 0, 0.6436], ["O", "4i", 0.0978, 0, 0.3353], ["O", "8j", 0.2057, 0.3624, 0.2344]], "relaxed_in": "r²SCAN+U (U = 2.5 eV on Fe)", "starting_structure": "a measured one from the Crystallography Open Database"}, "values": {"has_imaginary_modes": null, "highest_frequency_cm-1": 663, "optical_frequencies_at_gamma_cm-1": [61, 76, 85, 98, 98, 105, 106, 113, 118, 126, 127, 131, 145, 151, 154, 167, 170, 177, 183, 198, 207, 211, 218, 228, 242, 250, 253, 269, 274, 310, 334, 412, 478, 503, 565, 587, 595, 611, 650], "highest_longitudinal_frequency_at_gamma_cm-1": 662, "frequencies_at_zone_boundary_cm-1": {"q = (1, 0, 0) ≡ (0, 1, 0)": [-2, 59, 64, 71, 88, 93, 94, 101, 108, 109, 113, 119, 124, 128, 135, 149, 151, 158, 162, 168, 169, 176, 195, 208, 218, 222, 230, 244, 255, 259, 272, 273, 307, 340, 413, 476, 511, 571, 583, 610, 653, 663], "q = (1, 0, 1/2) ≡ (0, 1, 1/2)": [44, 65, 87, 87, 88, 99, 106, 109, 111, 118, 119, 120, 124, 126, 135, 144, 147, 149, 154, 161, 163, 170, 174, 180, 219, 223, 232, 239, 262, 263, 279, 305, 307, 312, 407, 496, 516, 569, 604, 616, 624, 651], "q = (1/2, 1/2, 1/2)": [53, 63, 69, 74, 94, 95, 102, 108, 115, 115, 122, 125, 126, 129, 131, 134, 148, 154, 158, 163, 168, 170, 181, 194, 210, 223, 236, 246, 253, 268, 276, 279, 308, 326, 406, 498, 519, 582, 593, 611, 616, 654], "q = (0, 0, 1/2)": [60, 61, 64, 69, 74, 75, 99, 102, 106, 111, 116, 116, 127, 129, 141, 146, 152, 154, 155, 158, 164, 179, 183, 197, 218, 230, 239, 245, 256, 266, 283, 296, 305, 331, 410, 502, 534, 566, 589, 593, 636, 647], "q = (1/2, 1/2, 0)": [63, 66, 72, 73, 81, 96, 104, 107, 110, 111, 116, 118, 122, 132, 135, 141, 144, 156, 159, 165, 171, 172, 185, 194, 213, 224, 233, 238, 257, 264, 279, 303, 309, 309, 411, 476, 541, 571, 594, 619, 626, 654]}, "dispersion_cm-1": {"(ζ, 0, 0)": {"ζ = 0": [0, 0, 0, 61, 76, 85, 98, 98, 105, 106, 113, 118, 126, 131, 137, 145, 151, 155, 167, 170, 180, 183, 207, 211, 216, 218, 228, 242, 250, 256, 274, 296, 310, 334, 412, 481, 549, 565, 587, 595, 637, 650], "ζ = 1/2*": [50, 66, 69, 82, 86, 98, 102, 105, 108, 109, 117, 119, 126, 131, 132, 139, 145, 157, 163, 167, 169, 172, 178, 195, 214, 222, 238, 241, 249, 266, 280, 305, 306, 310, 411, 476, 547, 571, 587, 621, 626, 654], "ζ = 1": [-2, 59, 64, 71, 88, 93, 94, 101, 108, 109, 113, 119, 124, 128, 135, 149, 151, 158, 162, 168, 169, 176, 195, 208, 218, 222, 230, 244, 255, 259, 272, 273, 307, 340, 413, 476, 511, 571, 583, 610, 653, 663]}, "(0, ζ, 0)": {"ζ = 0": [0, 0, 0, 61, 76, 85, 98, 105, 106, 113, 117, 126, 127, 127, 131, 145, 154, 156, 167, 170, 177, 183, 198, 211, 218, 228, 242, 242, 250, 253, 269, 274, 317, 334, 412, 478, 503, 565, 587, 611, 650, 662], "ζ = 1/2*": [27, 38, 57, 67, 71, 93, 99, 102, 104, 111, 114, 121, 128, 129, 135, 136, 150, 159, 168, 169, 172, 178, 203, 209, 217, 225, 233, 243, 257, 260, 266, 271, 312, 338, 413, 477, 507, 568, 586, 610, 651, 662], "ζ = 1": [-2, 59, 64, 71, 88, 93, 94, 101, 108, 109, 113, 119, 124, 128, 135, 149, 151, 158, 162, 168, 169, 176, 195, 208, 218, 222, 230, 244, 255, 259, 272, 273, 307, 340, 413, 476, 511, 571, 583, 610, 653, 663]}, "(0, 0, ζ)": {"ζ = 0": [0, 0, 0, 61, 76, 85, 98, 98, 105, 110, 113, 118, 126, 128, 131, 145, 151, 165, 167, 170, 183, 194, 207, 207, 211, 218, 228, 242, 250, 257, 274, 295, 310, 334, 412, 503, 524, 565, 587, 595, 633, 650], "ζ = 1/4*": [33, 40, 58, 61, 76, 83, 91, 97, 104, 107, 116, 121, 128, 130, 137, 144, 147, 156, 166, 169, 174, 182, 193, 203, 214, 228, 234, 247, 248, 263, 277, 301, 304, 333, 411, 503, 529, 565, 588, 594, 634, 648], "ζ = 1/2": [60, 61, 64, 69, 74, 75, 99, 102, 106, 111, 116, 116, 127, 129, 141, 146, 152, 154, 155, 158, 164, 179, 183, 197, 218, 230, 239, 245, 256, 266, 283, 296, 305, 331, 410, 502, 534, 566, 589, 593, 636, 647]}}, "density_of_states": {"bin_width_cm-1": 40, "percent_of_modes": [1, 8, 17, 19, 12, 8, 10, 5, 2, 0, 2, 0, 3, 1, 5, 4, 3], "percent_imaginary": "<0.1"}, "mean_frequency_cm-1": null, "zero_point_energy_meV_per_atom": null, "vibrational_entropy_J_per_K_mol_atoms": null, "isochoric_heat_capacity_J_per_K_mol_atoms": null}, "ground_state": {"method": "r²SCAN+U", "program": "our DFT code", "energy_above_hull_meV_per_atom": 10, "magnetic_order": "antiferromagnetic"}, "notes_on_the_results": {"notes": ["It isn't settled whether any mode is imaginary. The lowest calculated mode is 2i cm⁻¹ at the zone-boundary point q = (1, 0, 0) ≡ (0, 1, 0). That mode's stiffness is within the calculation's noise of zero. It has 65% of its kinetic energy on K and 31% on O. K moves furthest.", "The sums over the modes don't count as values, since they need every mode to be real, which is in doubt. The sums over the zone give a mean frequency of 240 cm⁻¹, a zero-point energy of 44.6 meV per atom, and at 298 K an entropy of 29.0 and a heat capacity of 21.7 J/(K·mol of atoms). The lowest gap in the spectrum runs from 340 to 404 cm⁻¹.", "The forces are those of its calculated antiferromagnetic order at 0 K.", "The remaining notes are on the crystal's structure and ground state.", "The crystal lies 10 meV per atom above another structure of this formula, one built by analogy in space group Cmc2_1."]}, "run_times": {"this_property": ["Our DFT code, r²SCAN+U single point (14 atoms, 64 k-points, spin-polarised): 41 s on 4 vCPUs (AMD EPYC).", "Our DFT code, r²SCAN+U single point, 105 runs (spin-polarised): from 14 s to 41 s (both of those: 14 atoms, 64 k-points) on 16 vCPUs, summing to 46 min.", "Our DFT code, PBEsol+U single point (14 atoms, 36 k-points, spin-polarised): 16 s on 4 vCPUs (AMD EPYC).", "Our DFT code, PBEsol+U single point (14 atoms, 180 k-points, spin-polarised): 18 s on 16 vCPUs (AMD EPYC).", "Our DFT code, PBEsol+U relaxation (14 atoms, 36 k-points, spin-polarised, 5 steps): 11 s on 16 vCPUs (AMD EPYC).", "Our DFT code, PBEsol+U single point with band energies, 2 runs (14 atoms, 180 k-points, spin-polarised): 19 s (bands at 5 k-points) and 32 s (bands at 75 k-points) on 16 vCPUs (AMD EPYC).", "Our DFT code, PBEsol+U DFPT permittivity and Born charges with their ground state (14 atoms, 64 k-points, further k-points of its own for the field's response, spin-polarised): 43 s on 16 vCPUs (AMD EPYC).", "phonopy, phonon spectrum and thermal properties from given force constants (14 atoms): 5 s on 4 vCPUs (AMD EPYC).", "phonopy, phonon density of states from given force constants (14 atoms): 3 s on 4 vCPUs (AMD EPYC).", "phonopy, phonon dispersion from given force constants (14 atoms): 2 s on 4 vCPUs (AMD EPYC).", "Together these used 13 vCPU-hours."]}}